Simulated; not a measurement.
{"formula": "PdHfF6", "space_group": "Fm-3m", "property": "surface energy and band edges", "of": {"face": "(1 1 1)", "termination": "half a plane of Pd, with 3 F at 1.25 Å beneath it as cut"}, "method": {"name": "r²SCAN on a slab", "program": "dft"}, "notes": ["The cut leaves half of one plane on each side, and a face that ends in a whole plane can have very different values.", "The cut breaks 10.0 Pd–F (2.16 Å) bonds per nm², for the two new faces together.", "The slab is bare and stoichiometric. A learned potential (PET-OMat) chose its cut and starting positions, from which r²SCAN relaxed it, with its middle held.", "The values leave out spin–orbit coupling.", "The remaining notes are on the crystal's structure and ground state.", "With spin–orbit coupling a gap in r²SCAN is usually too narrow, so it needn't be nearer the real one than the gap without.", "r²SCAN can choose the wrong magnetic order, or give one to a crystal that really has none."], "caution": "Some of these results are doubtful; see the notes after them.", "structure": {"cell": {"a": 8.324}, "sites": [["Pd", "4a", 0, 0, 0], ["Hf", "4b", 0.5, 0.5, 0.5], ["F", "24e", 0.26, 0, 0]], "relaxed_in": "r²SCAN", "starting_structure": "a calculated one from the Open Quantum Materials Database", "slab": {"atoms": 64, "thickness_A": 19.2, "surface_cell": {"a": 5.89, "b": 10.19, "gamma": 90.0}}}, "values": {"surface_energy_J_per_m2": null, "ionisation_energy_eV": null, "electron_affinity_eV": null}, "ground_state": {"method": "r²SCAN", "program": "dft", "energy_above_hull_meV_per_atom": 44, "magnetic_order": "antiferromagnetic"}, "notes_on_the_results": {"notes": ["More than 3.5 Å below the face, neighbouring atoms move 0.6 Å against each other as the slab relaxes, so it may no longer be a piece of this crystal. So its figures are unreliable, and none is given as a value.", "The remaining notes are on the crystal's structure and ground state.", "Another structure of this formula, one built by analogy in space group R-3, lies 8 meV per atom below the crystal.", "Without a U, the gap in r²SCAN of a compound with moments on an open d shell can be several times too narrow."], "on_the_method": {"known_error": "None applies, since it gives no value."}}, "run_times": {"this_property": ["The learned potential PET-OMat, first guess at the structure, which DFT may not use (16 atoms): 11 s on 4 vCPUs (AMD EPYC).", "The learned potential PET-OMat, screening and relaxations of candidate slabs, 4 runs: from 2.1 min (at most 96 atoms, 1 face) to 6.0 min (at most 96 atoms, 6 faces) on 16 vCPUs, summing to 16 min.", "r²SCAN relaxation in a fixed cell, 5 runs (spin-polarised, cell with vacuum): from 39 s (48 atoms, 6 k-points, 4 steps) to 4.2 min (96 atoms, 9 k-points, 8 steps) on 16 vCPUs (AMD EPYC), summing to 9.6 min.", "r²SCAN single point, 8 runs (spin-polarised): from 15 s (32 atoms, 24 k-points) to 1.9 min (96 atoms, 9 k-points, cell with vacuum) on 16 vCPUs (AMD EPYC), summing to 7.0 min.", "r²SCAN single point, 2 runs (16 atoms, spin-polarised): 24 s (48 k-points) and 38 s (108 k-points) on 4 vCPUs (AMD EPYC).", "r²SCAN single point with band energies, 2 runs (spin-polarised, cell with vacuum): 2.1 min (80 atoms, 8 k-points, bands at 18 k-points) and 7.2 min (96 atoms, 9 k-points, bands at 14 k-points) on 16 vCPUs (AMD EPYC).", "r²SCAN single point with band energies (16 atoms, 36 k-points, bands at 1 k-point, spin-polarised): 8 s on 4 vCPUs (AMD EPYC).", "HSE06 single point with band energies (16 atoms, 36 k-points, bands at 5 k-points, spin-polarised): 47 s on 16 vCPUs (AMD EPYC).", "HSE06 single point, 2 runs (spin-polarised, cell with vacuum): 3.6 min (48 atoms, 6 k-points) and 4.8 min (64 atoms, 4 k-points) on 16 vCPUs (AMD EPYC).", "Together these used 14 vCPU-hours.", "These runs were for 3 cuts of its faces together."]}}